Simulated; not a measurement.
{"formula": "SrCaMgAsP", "space_group": "Cmc2_1", "property": "lattice thermal conductivity", "of": {"temperature_K": 600}, "method": {"name": "the phonons' Boltzmann equation with three-phonon, four-phonon and isotope scattering, and wave-like tunnelling between branches, on forces from r²SCAN+rVV10", "program": "The DFT code, phono3py 4.13 and FourPhonon 1.3, with our own scripts for the force constants", "known_error": "In our test of r²SCAN near 300 K on 44 crystals that are bonded in three dimensions, it lay typically 13% above single crystals' measured values and 50% above polycrystals', and one in ten was off by a factor of 2."}, "notes": ["The crystal is taken as perfectly ordered, and any mixing of its elements on one kind of site, as in a solid solution, would usually lower the conductivity, and greatly if their masses differ widely.", "The conductivity is a mean over directions, for the perfect lattice as it is at 0 K, whether or not that survives to this temperature.", "The force constants were fitted to the forces in 142 randomly displaced supercells, with Born charges found by perturbation theory with r²SCAN.", "The strongest bonds set the cubic forces' share, which says little of a loosely held atom.", "The carriers' medians are weighted by the heat that each mode carries, and that of the free path needn't be the product of the other two. These medians follow whichever modes still carry the heat, so more scattering can raise them.", "Branches are counted from the lowest at each wavevector.", "The phonons' mesh has 810 wavevectors, and a listed mode's share of the heat is that of all its equivalent wavevectors together. The modes nearest Γ also stand for the longer waves that the mesh misses, so their shares, and those of the lowest frequencies, depend on the mesh.", "Tunnelling between branches is in the conductivity, and is left out of the shares of the heat and of the medians.", "Wavevectors q are in the reciprocal axes of the conventional cell. After ≡ comes the shortest equivalent one.", "The remaining notes are on the crystal's structure and ground state.", "The gap in r²SCAN+rVV10 is typically 20 to 30% too narrow, by our tests."], "structure": {"cell": {"a": 4.305, "b": 16.632, "c": 7.163}, "sites": [["Sr", "4a", 0, 0.2038, 0], ["Ca", "4a", 0, 0.0328, 0.3295], ["Mg", "4a", 0, 0.4041, 0.1667], ["As", "4a", 0, 0.4405, 0.5368], ["P", "4a", 0, 0.168, 0.5753]], "relaxed_in": "r²SCAN+rVV10", "starting_structure": "a calculated one from the Open Quantum Materials Database"}, "values": {"conductivity_W_per_m_K": 1.7, "conductivity_by_axis_W_per_m_K": {"a": 2.3, "b": 1.4, "c": 1.5}, "isotopically_pure_conductivity_W_per_m_K": 1.7, "conductivity_in_100_nm_grains_W_per_m_K": 1.4, "conductivity_by_axis_within_one_100_nm_grain_W_per_m_K": {"a": 1.9, "b": 1.1, "c": 1.2}, "frequency_below_which_heat_is_carried_in_100_nm_grains_cm-1": {"50%": 59, "90%": 171}, "percent_of_heat_by_the_lowest_three_branches_in_100_nm_grains": 67, "lattice_thermal_diffusivity_mm2_per_s": 1.1, "isochoric_heat_capacity_MJ_per_m3_K": 1.58, "heat_carriers": {"median_free_path_nm": 16, "median_speed_km_per_s": 2.7, "median_lifetime_ps": 5.4, "percent_of_heat_capacity_that_carries_half_the_heat": 0.87}, "frequency_below_which_heat_is_carried_cm-1": {"50%": 51, "90%": 140}, "percent_of_heat_by_frequency_cm-1": {"0 to 25": 13, "25 to 50": 35, "50 to 75": 21, "75 to 100": 12, "100 to 125": 6, "125 to 150": 3, "150 to 175": 2, "175 to 200": 2, "200 to 225": 2, "over 225": 4}, "percent_of_heat_by_branch": {"1": 24, "2": 22, "3": 28, "4": 4, "5": 4, "6": 2, "7 to 30": 16}, "modes_that_carry_the_most_heat": [{"branch": 3, "at": "q = (1/15, 0, 0)", "equivalent_wavevectors": 2, "frequency_cm-1": 30, "speed_km_per_s": 5.6, "lifetime_ps": 28, "percent_of_heat": 3.7}, {"branch": 3, "at": "q = (0, 1/3, 1/9)", "equivalent_wavevectors": 4, "frequency_cm-1": 42, "speed_km_per_s": 4.8, "lifetime_ps": 13, "percent_of_heat": 2.6}, {"branch": 2, "at": "q = (1/15, 1/3, 1/9)", "equivalent_wavevectors": 8, "frequency_cm-1": 31, "speed_km_per_s": 3.1, "lifetime_ps": 16, "percent_of_heat": 2.4}, {"branch": 1, "at": "q = (1/15, 0, 1/9)", "equivalent_wavevectors": 4, "frequency_cm-1": 19, "speed_km_per_s": 2.5, "lifetime_ps": 47, "percent_of_heat": 2.3}, {"branch": 3, "at": "q = (1/15, 0, 1/9)", "equivalent_wavevectors": 4, "frequency_cm-1": 39, "speed_km_per_s": 5.3, "lifetime_ps": 11, "percent_of_heat": 2.3}, {"branch": 3, "at": "q = (1/15, 1/3, 1/9)", "equivalent_wavevectors": 8, "frequency_cm-1": 53, "speed_km_per_s": 5.1, "lifetime_ps": 5.8, "percent_of_heat": 2.3}, {"branch": 3, "at": "q = (0, 1/3, 0)", "equivalent_wavevectors": 2, "frequency_cm-1": 34, "speed_km_per_s": 4.9, "lifetime_ps": 15, "percent_of_heat": 2.2}, {"branch": 3, "at": "q = (0, 0, 1/9)", "equivalent_wavevectors": 2, "frequency_cm-1": 21, "speed_km_per_s": 3.8, "lifetime_ps": 35, "percent_of_heat": 2.2}], "heat_capacity_weighted_anharmonic_linewidth_percent_of_frequency": 3.1, "cubic_forces_at_classical_thermal_displacements_percent_of_harmonic": 25, "four_phonon_percent_of_heat_carrying_phonons_scattering": 8, "tunnelling_percent_of_conductivity": 11}, "ground_state": {"method": "r²SCAN+rVV10", "program": "dft", "energy_above_hull_meV_per_atom": 1, "magnetic_order": "none"}, "notes_on_the_results": {"notes": ["The conductivity would be 8% higher without four-phonon scattering, and 1% lower in the relaxation-time approximation.", "Our own correction for the longest sound waves, which phono3py's mesh samples poorly, gives 12% of the conductivity.", "The grains' walls are taken to scatter every phonon. The conductivity in grains includes 0.19 W/(m K) of tunnelling, which was calculated again with the walls' scattering added to the modes' widths. The values by axis within one grain include tunnelling.", "Tunnelling isn't calculated again for the mean values without four-phonon scattering and with one isotope of each element, but is held at 0.19 W/(m K).", "By the fitted force constants, the lowest optical mode at Γ is 83 cm⁻¹, with 63% of its kinetic energy on Sr and 26% on As; and the lowest mode of the waves that double the cell, at q = (1, 0, 1/2) ≡ (0, 1, 1/2), is 43 cm⁻¹, with 60% of its kinetic energy on Sr, 13% on P and 12% on As. A mode can be low because its atoms are heavy, so these shares needn't show which atom is held most loosely.", "A separate calculation of its harmonic spectrum, by frozen waves, found no imaginary mode at its own wavevectors."]}, "run_times": {"this_property": ["Drawing of randomly displaced supercells: 1 s on 4 vCPUs (Intel Xeon).", "r²SCAN+rVV10 single point, 144 runs: from 6 s (30 atoms, 2×2×2 k-mesh) to 34 s (50 atoms, 24 k-points) on 16 vCPUs, summing to 28 min.", "r²SCAN+rVV10 single point, 2 runs (40 atoms, 4 k-points): 23 s each on 4 vCPUs (AMD EPYC).", "r²SCAN DFPT permittivity and Born charges with their ground state (10 atoms, 60 k-points, 270-point k-mesh for the density and further k-points of its own for the field's response): 59 s on 16 vCPUs (AMD EPYC).", "phono3py and FourPhonon, phonon Boltzmann transport with three-phonon scattering and randomly sampled four-phonon processes, after a fit of force constants to given forces (10 atoms, 810 three-phonon q-points): 4.5 min on 16 vCPUs (AMD EPYC).", "Together these used 9.0 vCPU-hours."]}}